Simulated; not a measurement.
{"formula": "Cr2P5O15", "space_group": "P2/c", "property": "Bader charges", "method": {"name": "r²SCAN+U (U = 1 eV on Cr), with Bader's analysis of the density", "program": "our DFT code", "known_error": "In our tests on over 100 crystals, our DFT code's and VASP's mean charges of an element differed by 0.01 e in the median, and by about 0.3 e at most, in perchlorates, where our DFT code's match a calculation with all the electrons."}, "notes": ["Sites are numbered by element in the order of the structure's list, and are given only where an element's atoms differ by 0.05 e or more.", "A Bader charge is not an oxidation state: in a salt it's usually smaller, and in an alloy it also counts how the atoms share the space.", "Our own script averages the atoms' charges, and gives any maximum of the density on a bond between two like atoms of a non-metal or metalloid to those atoms.", "The remaining notes are on the crystal's structure and ground state.", "In our tests on oxides, the gap in r²SCAN with a U missed measured ones by 0.5 eV on average, and was about as often too wide as too narrow.", "r²SCAN+U can choose the wrong magnetic order, or give one to a crystal that really has none."], "caution": "The crystal's structure or ground state is in some doubt; see the notes after the results.", "values": {"mean_charges_e": {"Cr": 1.85, "P": 3.89, "O": -1.54}, "charges_of_unlike_sites_e": {"O1": -1.6, "O2": -1.51, "O3": -1.52, "O4": -1.51, "O5": -1.6, "O6": -1.53, "O7": -1.6, "O8": -1.5}, "mean_basin_volumes_Å3": {"Cr": 9.0, "P": 2.8, "O": 15.7}}, "structure": {"cell": {"a": 5.24, "b": 8.063, "c": 13.343, "beta": 106.52}, "sites": [["Cr", "4g", 0.0767, 0.2083, 0.4695], ["P", "2e", 0, 0.4324, 0.25], ["P", "4g", 0.3523, 0.3235, 0.893], ["P", "4g", 0.5075, -0.0149, 0.8591], ["O", "2f", 0.5, 0.0934, 0.25], ["O", "4g", 0.0689, 0.3421, 0.164], ["O", "4g", 0.1549, 0.3021, 0.9523], ["O", "4g", 0.2015, 0.0112, 0.582], ["O", "4g", 0.2466, 0.4454, 0.7972], ["O", "4g", 0.3541, 0.1246, 0.4091], ["O", "4g", 0.3575, 0.155, 0.8267], ["O", "4g", 0.3668, 0.3662, 0.5518]], "relaxed_in": "r²SCAN+U (U = 1 eV on Cr)", "starting_structure": "a calculated one from the Materials Project"}, "ground_state": {"method": "r²SCAN+U", "program": "our DFT code", "energy_above_hull_meV_per_atom": 61, "magnetic_order": "ferromagnetic", "kind_of_order_is_decided_in_this_method": false}, "notes_on_the_results": {"notes": ["The remaining notes are on the crystal's structure and ground state.", "The magnetic order is undecided, since the lowest states are too close to rank with confidence."]}, "run_times": {"this_property": ["Our DFT code, r²SCAN+U single point with Bader charges (44 atoms, 96 k-points, spin-polarised): 1.8 min on 16 vCPUs (AMD EPYC)."]}}